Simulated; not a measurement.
{"formula": "ZnRuSbO6", "space_group": "P4_2nm", "property": "band gap", "method": {"name": "HSE06, without phonons or spin–orbit coupling", "program": "dft", "known_error": "In our one test on a magnet of a 4d or 5d metal HSE06's gap was about 2 eV wider than the measured one, and in 44 magnetic insulators of 3d metals it missed by 0.7 eV on average."}, "notes": ["Whether the gap is direct is judged in the zone of the magnetic cell, which is twice as large as the crystal's primitive cell and folds its bands.", "Spin–orbit coupling, which is left out, may change this gap.", "The remaining notes are on the crystal's structure and ground state.", "The magnetic orders were compared without spin–orbit coupling, which is strong on Ru, and can change which is lowest.", "r²SCAN can choose the wrong magnetic order, or give one to a crystal that really has none."], "caution": "Some of these results are doubtful; see the notes after them.", "structure": {"cell": {"a": 4.646, "c": 9.203}, "sites": [["Zn", "2a", 0, 0, 0], ["Ru", "2a", 0, 0, 0.3325], ["Sb", "2a", 0, 0, 0.6696], ["O", "4c", 0.1876, 0.1876, 0.4984], ["O", "4c", 0.1974, 0.1974, 0.176], ["O", "4c", 0.202, 0.202, 0.829]], "relaxed_in": "r²SCAN", "starting_structure": "a calculated one from the Alexandria database"}, "values": {"band_gap_eV": 1.85, "gap_type": "indirect", "least_direct_gap_eV": 1.91, "band_gap_with_spin_orbit_eV": null}, "ground_state": {"method": "r²SCAN", "program": "dft", "energy_above_hull_meV_per_atom": 37, "band_gap_eV": 0.57, "band_gap_with_spin_orbit_eV": 0.56, "magnetic_order": "antiferromagnetic"}, "notes_on_the_results": {"notes": ["HSE06 can hold up moments and open a false gap in a compound of a 4d or 5d metal that is really a metal, as many ruthenates and molybdates are.", "HSE06 with spin–orbit coupling isn't set up here for magnets. The change that the coupling makes in r²SCAN would leave a gap of 1.84 eV, but what it does to this partly filled shell there needn't hold in HSE06."]}, "run_times": {"this_property": ["HSE06 single point with band energies (36 atoms, 32 k-points, bands at 4 k-points, spin-polarised): 2.4 min on 32 vCPUs (AMD EPYC)."]}}